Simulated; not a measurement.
{"formula": "Sr7Nb6O21", "space_group": "R-3", "property": "vacancy", "of": {"defect": "Nb vacancy", "site": ["Nb", "6c", 0, 0, 0.3095], "charge": 0}, "method": {"name": "r²SCAN supercell, relaxed in a fixed cell", "program": "dft", "known_error": "In 25 pure metals the vacancy's energy was 0.3 eV from the measured one on average and up to 1.1 eV off; no alloy or metallic compound was checked, and of magnetic compounds only two oxides, whose O vacancies were 0.3 and 0.9 eV too high."}, "notes": ["It is in a supercell of 102 atoms that repeats every 9.8 Å.", "In the compound the chemical potential of Nb is at most its element's, and wherever it is lower, the vacancy costs less by as much.", "An element's sites are numbered in the order in which the structure lists them."], "caution": "Some of these results are doubtful; see the notes after them.", "structure": {"cell": {"a": 5.679, "c": 48.53}, "sites": [["Sr", "3a", 0, 0, 0], ["Sr", "6c", 0, 0, 0.1525], ["Sr", "6c", 0, 0, 0.2327], ["Sr", "6c", 0, 0, 0.3837], ["Nb", "6c", 0, 0, 0.0728], ["Nb", "6c", 0, 0, 0.3095], ["Nb", "6c", 0, 0, 0.457], ["O", "9e", 0.5, 0, 0], ["O", "18f", 0.0048, 0.4623, 0.2398], ["O", "18f", 0.001, 0.4388, 0.1404], ["O", "18f", 0.0054, 0.5243, 0.6196]], "relaxed_in": "r²SCAN", "starting_structure": "a measured one from the Crystallography Open Database"}, "values": {"formation_energy_with_its_atom_put_in_its_element_eV": 2.35, "the_same_with_no_atom_moved_eV": 8.24, "element_as": "bcc Nb (space group Im-3m)", "change_of_net_moment_muB": null}, "ground_state": {"method": "r²SCAN", "program": "dft", "energy_above_hull_meV_per_atom": 0, "magnetic_order": "none"}, "notes_on_the_results": {"notes": ["Of the sites that DFT relaxed, the cheapest is Nb2.", "Relaxing moves the nearest atoms: 6 O by 0.22 Å outwards on average. The distances that shorten by 0.4 Å or more, to under 3.6 Å, are 1 O–Sr from 2.94 to 2.49 Å, 2 O–Sr from 3.09 to 2.66 Å, 5 O–O from 3.90 to 3.45 Å, 2 O–O from 4.07 to 3.47 Å and 1 O–O from 4.07 to 3.60 Å.", "A learned potential (PET-OMat) finds the crystal itself ready to distort, which may be its own error, so DFT started from the undistorted crystal. Other minima weren't looked for, and one may be lower. Also relaxed: Nb1, 1.04 eV higher (its largest move is O's 0.37 Å); Nb3, 5.70 eV higher (its largest move is Sr's 0.74 Å and its shortest new contact is O–Sr at 2.48 Å). That comparison is only on the relaxation's coarser k-points.", "It came out with a moment of 0.9 μB, which isn't settled, since r²SCAN gives false moments to some non-magnetic metals.", "The remaining notes are on the crystal's structure and ground state.", "The ground state's Fermi level lies about 0.4 eV above a gap of about 3.0 eV, with 2 electrons between them for every 34 atoms."]}, "run_times": {"this_property": ["The learned potential PET-OMat, relaxations of a supercell with a vacancy (101 atoms, 3 defect positions): 3.4 min on 16 vCPUs (AMD EPYC).", "r²SCAN relaxation in a fixed cell, 3 runs (101 atoms, 18 k-points): from 3.4 min (10 steps) to 5.8 min (14 steps) on 16 vCPUs (AMD EPYC), summing to 13 min.", "r²SCAN single point, 8 runs: from 15 s (34 atoms, 54 k-points) to 7.1 min (101 atoms, 18 k-points, spin-polarised) on 16 vCPUs (AMD EPYC), summing to 31 min.", "r²SCAN relaxation in a fixed cell, 2 runs (18 k-points): 2.4 min (102 atoms, 7 steps) and 6.1 min (101 atoms, spin-polarised, 10 steps) on 16 vCPUs (AMD EPYC).", "r²SCAN single point (101 atoms, 120 k-points, spin-polarised): 8.0 min on 32 vCPUs (AMD EPYC).", "r²SCAN single point, 3 runs: from 3.3 min (101 atoms, 18 k-points, spin-polarised) to 9.0 min (102 atoms, 120 k-points) on 16 vCPUs (AMD EPYC), summing to 16 min.", "Together these used 24 vCPU-hours.", "Its runs, timed or not, include those on the perfect crystal, but not any shared ones behind its element's energy."]}}